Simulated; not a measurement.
{"formula": "AgCuHgSiS4", "space_group": "I-4", "property": "Seebeck coefficient against doping and temperature", "of": {"carriers": "electrons"}, "method": {"name": "Boltzmann equation at a constant relaxation time, on r²SCAN's bands with spin–orbit coupling", "program": "The DFT code and BoltzTraP2 26.3.1", "known_error": "In our tests on 18 doped crystals with gaps under 1 eV in r²SCAN, it missed 76 measured coefficients by 24 μV/K in the median, and nine in ten by under 100."}, "notes": ["BoltzTraP2 interpolated the bands from 240 k-points that symmetry leaves distinct, and misses further points near the edges by about 1 meV.", "Each mass is that of one parabolic band with as many electrons and the same conductivity or Seebeck coefficient. Those are of the electrons alone, and count the undoped crystal's own among them.", "The values without an axis are for grains of all orientations side by side.", "While one sign of carrier conducts, the coefficient depends on how the relaxation time changes with energy, and not on its length. The second set of values has scattering in proportion to the density of states, which in doped crystals missed measurements by more, nearly always falling short, and sometimes had the wrong sign.", "Doping only moves the Fermi level in the static crystal's bands, which is crude at 10²¹ per cm³. Phonon drag and polarons are left out, and whether the crystal can be so doped or so heated isn't calculated.", "The remaining notes are on the crystal's structure and ground state.", "r²SCAN puts Cu's and Ag's filled d levels too high, so such a compound's gap is typically 0.6 to 1.1 eV too narrow, and can close."], "caution": "Some of these results are doubtful; see the notes after them.", "values": {"net_doping_per_cm3": [1e+18, 1e+19, 1e+20, 1e+21], "seebeck_coefficient_microvolt_per_K": {"300 K": [-278, -113, -39, null], "600 K": [-372, -194, -92, null], "900 K": [-282, -258, -144, null]}, "seebeck_coefficient_with_scattering_by_density_of_states_microvolt_per_K": {"300 K": [-220, -67, -1, null], "600 K": [-308, -129, -7, null], "900 K": [-276, -174, -30, null]}, "seebeck_coefficient_by_axis_microvolt_per_K": {"a": {"300 K": [-278, -114, -40, null], "600 K": [-374, -196, -98, null], "900 K": [-291, -264, -153, null]}, "c": {"300 K": [-275, -110, -31, null], "600 K": [-364, -186, -65, null], "900 K": [-251, -233, -101, null]}}, "conductivity_over_relaxation_time_1e18_per_ohm_m_s": {"300 K": [0.14, 1.3, 8.9, null], "600 K": [0.13, 1.2, 8.7, null], "900 K": [0.34, 1.1, 8.2, null]}, "conductivity_over_relaxation_time_by_axis_1e18_per_ohm_m_s": {"a": {"300 K": [0.16, 1.5, 11, null], "600 K": [0.15, 1.4, 10, null], "900 K": [0.39, 1.3, 10, null]}, "c": {"300 K": [0.1, 0.91, 5.6, null], "600 K": [0.088, 0.8, 5.1, null], "900 K": [0.22, 0.7, 4.4, null]}}, "undoped_seebeck_coefficient_microvolt_per_K": {"600 K": -372, "900 K": -262}, "undoped_seebeck_coefficient_with_scattering_by_density_of_states_microvolt_per_K": {"600 K": -469, "900 K": -292}, "undoped_seebeck_coefficient_by_axis_microvolt_per_K": {"a": {"600 K": -376, "900 K": -272}, "c": {"600 K": -360, "900 K": -227}}, "undoped_conductivity_over_relaxation_time_1e18_per_ohm_m_s": {"600 K": 0.021, "900 K": 0.28}, "undoped_conductivity_over_relaxation_time_by_axis_1e18_per_ohm_m_s": {"a": {"600 K": 0.024, "900 K": 0.33}, "c": {"600 K": 0.015, "900 K": 0.19}}, "undoped_carriers_of_each_sign_per_cm3": {"600 K": 1.5e+17, "900 K": 2.4e+18}, "fermi_level_above_the_conduction_band_bottom_eV": {"300 K": [-0.01, 0.08, 0.31, null], "600 K": [-0.09, 0.05, 0.29, null], "900 K": [-0.12, -0.01, 0.25, null]}, "conductivity_mass_in_electron_masses": {"300 K": [0.2, 0.22, 0.32, null], "600 K": [0.23, 0.24, 0.32, null], "900 K": [0.26, 0.27, 0.34, null]}, "seebeck_mass_in_electron_masses": {"300 K": [0.18, 0.19, 0.28, null], "600 K": [0.2, 0.21, 0.35, null], "900 K": [0.25, 0.26, 0.41, null]}, "highest_power_factor_over_relaxation_time_1e10_W_per_m_K2_s": {"300 K": 6.0, "600 K": 17, "900 K": 30}, "doping_at_that_power_factor_per_cm3": {"300 K": 4e+20, "600 K": 4e+20, "900 K": 5e+20}, "seebeck_coefficient_at_that_power_factor_microvolt_per_K": {"300 K": -49, "600 K": -77, "900 K": -99}, "with_a_coefficient_of_at_least_100_microvolt_per_K": {"highest_power_factor_over_relaxation_time_1e10_W_per_m_K2_s": {"300 K": 1.7, "600 K": 5.7, "900 K": 30}, "doping_at_that_power_factor_per_cm3": {"300 K": 7e+18, "600 K": 6e+19, "900 K": 5e+20}, "seebeck_coefficient_at_that_power_factor_microvolt_per_K": {"300 K": -131, "600 K": -101, "900 K": -101}}, "gap_of_these_bands_eV": 0.59}, "structure": {"cell": {"a": 5.574, "c": 10.657}, "sites": [["Ag", "2a", 0, 0, 0], ["Cu", "2b", 0, 0, 0.5], ["Hg", "2c", 0, 0.5, 0.25], ["Si", "2d", 0, 0.5, 0.75], ["S", "8g", 0.197, 0.2662, 0.6277]], "relaxed_in": "r²SCAN", "starting_structure": "a calculated one from the Open Quantum Materials Database"}, "ground_state": {"method": "r²SCAN", "program": "dft", "energy_above_hull_meV_per_atom": 7, "magnetic_order": "none"}, "notes_on_the_results": {"notes": ["The undoped crystal's own electrons and holes change the coefficient by 10 μV/K or more up to 10¹⁸ per cm³ at 900 K, and the second set's often at heavier doping and lower temperature too. Those values hang on the gap, and on giving electrons and holes the same relaxation time. r²SCAN usually makes a gap too narrow. HSE06 gives these bands a gap of 1.45 eV.", "The bands have a gap of 0.59 eV, against a gap of 0.62 eV without spin–orbit coupling.", "Within 0.3 eV of their bottom, the conduction bands have minima at Γ (one valley).", "The undoped values hang on the gap, and the coefficient above all on the assumption that electrons and holes have the same relaxation time. At 300 K the gap is too wide for the sums to give them.", "A null Seebeck coefficient at one doping is where the Fermi level would lie over 0.5 eV beyond the gap, which wasn't calculated.", "The highest power factor is sought among the dopings of 10¹⁷ to 10²¹ per cm³ that give the coefficient the carriers' own sign, and leave the Fermi level within 0.5 eV of the gap. At 600 K it is still rising at one of those limits. At 300, 600 and 900 K its coefficient is under 100 μV/K in size, so the carriers' own conduction of heat would leave a poor thermoelectric."]}, "run_times": {"this_property": ["r²SCAN+SOC single point with band energies, 4 runs (8 atoms, 128 k-points): from 11 s (bands at 3 k-points) to 41 s (bands at 183 k-points) on 16 vCPUs (AMD EPYC), summing to 86 s.", "BoltzTraP2, band interpolation and Boltzmann transport (8 atoms, 12 bands, 240 irreducible k-points): 20 s on 4 vCPUs (AMD EPYC).", "BoltzTraP2, band interpolation and search for valleys (8 atoms, 12 bands, 240 irreducible k-points): 16 s on 4 vCPUs (AMD EPYC).", "Together these used 25 vCPU-minutes."]}}